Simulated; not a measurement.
{"formula": "Ta3TeI7", "space_group": "P6_3mc", "property": "Bader charges", "method": {"name": "r²SCAN+rVV10, with Bader's analysis of the density", "program": "our DFT code", "known_error": "In our tests on over 100 crystals, our DFT code's and VASP's mean charges of an element differed by 0.01 e in the median, and by about 0.3 e at most, in perchlorates, where our DFT code's match a calculation with all the electrons."}, "notes": ["Sites are numbered by element in the order of the structure's list, and are given only where an element's atoms differ by 0.05 e or more.", "A Bader charge is not an oxidation state: in a salt it's usually smaller, and in an alloy it also counts how the atoms share the space.", "Our own script averages the atoms' charges, and gives any maximum of the density on a bond between two like atoms of a non-metal or metalloid to those atoms.", "The values leave out spin–orbit coupling."], "caution": "The crystal's structure or ground state is in some doubt; see the notes after the results.", "structure": {"cell": {"a": 7.62, "c": 14.027}, "sites": [["Ta", "6c", 0.1303, 0.8697, 0], ["Te", "2a", 0, 0, 0.1492], ["I", "2b", "1/3", "2/3", 0.8954], ["I", "6c", 0.1692, 0.8308, 0.3686], ["I", "6c", 0.4984, 0.5016, 0.6092]], "relaxed_in": "r²SCAN+rVV10", "starting_structure": "a calculated one from the Materials Project"}, "values": {"mean_charges_e": {"Ta": 1.27, "Te": -0.53, "I": -0.47}, "charges_of_unlike_sites_e": {"I1": -0.51, "I2": -0.42, "I3": -0.5}, "mean_basin_volumes_Å3": {"Ta": 16.0, "Te": 34.4, "I": 38.6}}, "ground_state": {"method": "r²SCAN+rVV10", "program": "our DFT code", "energy_above_hull_meV_per_atom": 0, "magnetic_order": "none"}, "notes_on_the_results": {"notes": ["The remaining notes are on the crystal's structure and ground state.", "At its size, the gap in r²SCAN+rVV10 is typically 20 to 40% too narrow, by our tests, and can be under half the real one."]}, "run_times": {"this_property": ["Our DFT code, r²SCAN+rVV10 single point with Bader charges (22 atoms, 75 k-points): 27 s on 16 vCPUs (AMD EPYC)."]}}